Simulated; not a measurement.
{"material": "amorphous As₃₈Se₃₆Te₂₆", "nominal_atomic_percent": {"As": 38.0, "Se": 36.0, "Te": 26.0}, "how_its_cells_were_made": "A learned potential (a NEP) cooled 6 melts of about 100 atoms (starting temperature 1200 K) at 0.7 K/ps, under 0.3 GPa, and another, PET-MAD, annealed them. VASP, in r²SCAN+rVV10 without spin, then relaxed each glass's atoms and volume at 0 K. The melts were cooled under a load, which was chosen to bring six trial glasses near their measured densities. So fast a quench leaves more disorder than a real glass has, and the composition may really crystallise or unmix.", "cell": "Number 2 of 6. One cell's values scatter about the glass's.", "atoms_in_the_cell": {"As": 38, "Se": 36, "Te": 26}, "structure": {"method": "A learned potential's quench, last relaxed in r²SCAN+rVV10 by our DFT code.", "cubic_cell_side_angstrom": 14.513, "positions_angstrom": {"As": [[11.07, 7.76, 8.85], [2.3, 7.42, 12.3], [8.52, 5.2, 3.98], [3.44, 0.16, 6.74], [1.79, 13.84, 3.1], [12.09, 5.28, 0.94], [8.18, 2.43, 9.37], [3.39, 13.95, 10.21], [2.03, 4.92, 4.25], [8.81, 13.07, 4.88], [7.46, 1.79, 3.99], [13.08, 0.13, 9.64], [10.2, 0.18, 13.05], [2.52, 12.81, 13.39], [2.09, 7.65, 5.68], [11.2, 14.24, 8.0], [0.03, 0.92, 0.48], [11.62, 11.88, 8.67], [12.49, 9.59, 11.8], [5.3, 7.73, 3.92], [8.86, 11.38, 0.61], [8.33, 10.66, 4.3], [13.63, 8.09, 13.46], [13.48, 5.78, 5.94], [0.25, 3.93, 2.74], [8.13, 5.03, 11.94], [5.85, 4.34, 4.79], [11.01, 8.89, 1.86], [12.93, 12.61, 13.45], [13.5, 3.29, 8.52], [9.96, 4.15, 8.28], [13.21, 11.96, 5.26], [5.46, 5.59, 2.59], [7.03, 13.65, 6.55], [8.51, 10.48, 8.78], [3.46, 8.08, 8.72], [12.34, 1.69, 1.37], [6.91, 8.99, 7.52]], "Se": [[13.92, 0.24, 12.79], [8.94, 6.06, 7.13], [2.1, 10.56, 14.15], [8.07, 1.4, 6.27], [0.16, 13.23, 1.45], [5.36, 9.5, 9.3], [1.0, 4.55, 6.39], [7.06, 10.91, 2.24], [10.8, 10.95, 3.0], [14.5, 1.16, 7.98], [2.38, 9.57, 7.1], [14.44, 5.91, 1.23], [12.86, 4.3, 4.08], [11.58, 3.06, 6.94], [10.85, 14.37, 0.85], [12.53, 2.35, 10.49], [13.21, 8.51, 9.78], [7.74, 6.17, 1.95], [2.99, 8.48, 3.61], [14.17, 11.32, 11.79], [7.43, 11.58, 13.17], [7.77, 14.13, 2.98], [9.54, 9.2, 14.44], [5.11, 14.16, 5.08], [14.31, 7.81, 4.9], [9.1, 2.84, 11.49], [10.84, 12.54, 12.23], [9.46, 8.81, 10.28], [11.63, 6.74, 13.58], [13.78, 11.93, 7.63], [12.12, 3.28, 14.07], [2.04, 8.94, 10.47], [10.22, 10.63, 7.08], [3.82, 12.79, 8.17], [3.89, 12.06, 11.53], [5.12, 6.34, 5.93]], "Te": [[9.75, 2.97, 3.33], [3.69, 1.63, 0.91], [4.51, 2.3, 8.16], [6.07, 4.08, 13.44], [3.32, 2.28, 12.57], [7.02, 5.31, 9.61], [10.27, 6.82, 5.03], [6.11, 7.98, 12.54], [13.33, 9.76, 0.96], [4.27, 10.38, 1.03], [4.38, 6.14, 11.2], [1.25, 11.78, 4.62], [5.68, 0.95, 10.28], [12.53, 14.39, 4.45], [9.09, 14.33, 9.51], [3.61, 2.86, 4.5], [7.71, 2.47, 0.33], [4.73, 7.72, 0.41], [0.45, 1.1, 4.49], [4.53, 13.53, 0.5], [7.56, 14.23, 13.32], [1.56, 3.95, 13.98], [5.93, 10.7, 5.8], [11.26, 5.46, 10.16], [2.43, 3.77, 9.96], [0.69, 5.35, 11.69]]}}, "density": {"method": "The volume that VASP's r²SCAN+rVV10 gave after the learned potential's quench.", "known_error": "It was about 4% under the measured density in 32 chalcogenide glasses and films.", "g_per_cm3": 4.89}, "thermal_conductivity": {"method": "Calculated by the harmonic theory of Allen and Feldman, in r²SCAN+rVV10 without spin, by our plane-wave PAW DFT code. That relaxed the cell's atoms again at its volume, to 0.003 eV/Å, and found its force constants by perturbation theory, at 300 eV and Γ. They were interpolated to 4×4×4 wavevectors. The long-ranged forces of the Born charges are left out in this cell, where the filled and empty levels at that k-point, which may be a defect's, lie within 0.5 eV, and the levels there are smeared by 0.05 eV. A mode's diffusivity sums its couplings to the others by the heat flux, and we gave that sum's delta function a Gaussian's standard deviation of 0.34 meV, which is four spacings of the lower half of the modes. The modes have Bose–Einstein statistics, and the structure is frozen at every temperature. Anharmonicity, the long free paths of sound waves, any electrons' heat and a film's interfaces are left out.", "known_error": "It usually reads low, and it failed its check on changes. For about 35 chalcogenide glasses and films at room temperature, it gave a median of about 0.75 of the measured value, and 0.6 to 1.15 for eight in ten. Most bulk selenides read about 0.7, as did Ge₂Sb₂Te₅, the best-measured film, while one laboratory's films and two Te-rich glasses mostly read high. It followed the changes among bulk Ge–Ga–Se glasses, but among like tellurides it did worse than assuming none. Other temperatures are unchecked, and many such glasses soften or crystallise below 600 K.", "cautions": ["Some of these results are doubtful; see the notes after them."], "at_300_k_w_per_m_k": 0.137, "along_x_y_and_z_at_300_k_w_per_m_k": [0.118, 0.156, 0.135], "by_temperature_w_per_m_k": {"100 K": 0.126, "150 K": 0.132, "200 K": 0.135, "250 K": 0.136, "300 K": 0.137, "400 K": 0.137, "500 K": 0.138, "600 K": 0.138}, "notes_on_the_results": {"cautions": ["In this cell, some interpolated modes away from Γ are imaginary, and are left out."]}}, "run_times": ["r²SCAN+rVV10 relaxation, perturbation theory and Allen–Feldman sums in our DFT code (100 atoms): 1,160 s on 16 vCPUs (AMD EPYC)."]}